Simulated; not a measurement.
{"formula": "CsGeB3O7", "space_group": "Pna2_1", "property": "the band gap in LAK, TASK, mTASK or HLE17, semilocal stand-ins for a hybrid", "method": {"name": "a meta-GGA made for gaps, starting from the crystal as relaxed in r²SCAN", "program": "VASP 6.6.1", "settings": {"functional": "TASK"}, "run_in": "TASK", "in_general": "Each meta-GGA is self-consistent on the ground state's structure and magnetic order, without spin–orbit coupling. Against measured gaps, our mean signed errors for s–p semiconductors and for insulators over 4.5 eV were: TASK +0.1 and −0.5 eV, mTASK +0.4 and +0.5, LAK −0.2 and −2.4, HLE17 −0.3 and −1.7, and r²SCAN −0.6 and −2.5. All were low for oxides with empty d shells, and TASK averaged −0.7 in oxides and fluorides. VASP gives the levels, and our own scripts find the band edges. Any check in GPAW calls Libxc through a wrapper of our own for LAK and HLE17, and makes some of its PAW files afresh."}, "structure": {"cell": {"a": 9.58, "b": 9.855, "c": 7.018}, "sites": [["Cs", "4a", 0.0035, 0.1723, 0], ["Ge", "4a", 0.2275, 0.3891, 0.4876], ["B", "4a", 0.0411, 0.718, 0.9531], ["B", "4a", 0.1517, 0.5644, 0.1919], ["B", "4a", 0.1733, 0.509, 0.8612], ["O", "4a", 0.0744, 0.6741, 0.1477], ["O", "4a", 0.0932, 0.6159, 0.8129], ["O", "4a", 0.1043, 0.8507, 0.9147], ["O", "4a", 0.1095, 0.2625, 0.4307], ["O", "4a", 0.1856, 0.5459, 0.3802], ["O", "4a", 0.1997, 0.4767, 0.0523], ["O", "4a", 0.2356, 0.4222, 0.7346]], "relaxed_in": "r²SCAN", "starting_structure": "a measured one from the Crystallography Open Database"}, "values": {"band_gap_in_TASK_in_eV": 7.02, "excess_of_the_least_direct_gap_over_the_band_gap_in_TASK_in_eV": 0}, "notes_on_the_results": {"notes": ["Band gap in TASK, by VASP, on the structure that r²SCAN gave: 7.02 eV, direct, at Γ.", "Band gap in r²SCAN itself, by our DFT code in the ground state: 5.52 eV, direct, at Γ."]}, "run_times": {"this_calculation": ["VASP, TASK ground state and band-edge search (48 atoms, 16 k-points): 25 min on 16 vCPUs (AMD EPYC)."]}}